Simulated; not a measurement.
{"formula": "BaSe3", "space_group": "P-42_1m", "property": "point defect", "of": {"defect": "S on Se's site", "site": ["Se", "4e", 0.1917, 0.6917, 0.4848]}, "method": {"name": "r²SCAN+rVV10 supercell at one k-point, searched from several starting structures in PBEsol, corrected for its size, and set against HSE06's band edges", "program": "VASP 6.6.1, with our DFT code for the band edges and the permittivity, and pydefect 0.10.1 for the correction", "known_error": "This sort of defect wasn't checked systematically, but donors' levels deeper than 0.1 eV were 0.4 eV from measured ones on average, and anion vacancies' 0.6 eV; formation energies were 0.5 eV off for Schottky and Frenkel pairs, nearly all in halides, and a like calculation of neutral oxygen vacancies was 0.8 eV off."}, "notes": ["Charges from +2 to −2 were calculated, in a supercell of 48 atoms whose images lie 10.3 Å apart. There, at one mean-value k-point, away from Γ, VASP relaxed 16 defect structures with PBEsol, and then, with r²SCAN+rVV10, the best at each charge that the defect held. A relaxation stops, often at its first step in the second functional, once it is predicted to gain under 4 meV more in the first or 8 meV in the second, and that gain is counted. One that runs out of steps may have up to 50 meV left. The size correction (after Kumagai and Oba) uses a static permittivity of 12.3 to 13.9 by axis. Of two sites it is on the one that is lowest at a charge of 0, by 0.18 eV in PBEsol. Its other charges were started only there, and on another site its levels may differ.", "An electron that might trap itself beside it wasn't sought. Only the nearest neighbours are listed, so longer bonds may be left out.", "The remaining notes are on the crystal's structure and ground state.", "The gap in r²SCAN+rVV10 is typically 20 to 30% too narrow, by our tests."], "caution": "The crystal's structure or ground state is in some doubt; see the notes after the results.", "values": {"host_band_gap_eV": 1.91, "stable_charges": [0], "transition_levels": [], "formation_energy_with_fermi_level_at_valence_band_top_eV": {"0": 0.07, "-2": 3.92}, "formation_energy_with_fermi_level_in_mid_gap_eV": 0.07, "growth_for_these_energies": {"favours_the_defect": "most", "chemical_potentials_from_elements_at_0_K_eV": {"S": -0.22, "Se": -0.13}, "in_equilibrium_with": ["solid BaSeS₂ from OQMD"]}}, "structure": {"cell": {"a": 7.297, "c": 4.233}, "sites": [["Ba", "2a", 0, 0, 0], ["Se", "2c", 0, 0.5, 0.1713], ["Se", "4e", 0.1917, 0.6917, 0.4848]], "relaxed_in": "r²SCAN+rVV10", "starting_structure": "a measured one from the Crystallography Open Database"}, "ground_state": {"method": "r²SCAN+rVV10", "program": "our DFT code", "energy_above_hull_meV_per_atom": 0, "magnetic_order": "none"}, "notes_on_the_results": {"notes": ["Aligned by the mean electrostatic potential, HSE06's valence-band top lies 0.35 eV below r²SCAN+rVV10's, and its conduction-band bottom 0.29 eV above r²SCAN+rVV10's, whose gap is 1.28 eV with the supercell's settings. Unless it is said below, a deep level stays put while those edges move, so its depth changes by that edge's shift.", "The defect is neutral at every Fermi level, with no level in the gap. No negative state was found to be stable in the gap (though the crossing (0/−2) lies only 0.01 eV inside the conduction band).", "At a charge of 0, it has 1 Se at 2.23 Å, where Se had 1 Se at 2.38 Å.", "At a charge of −2 it or the atoms near it can rearrange, but the best such structure that was found misses being stable by 0.02 eV where it comes nearest: it has 1 Se at 2.35 Å, where Se had 1 Se at 2.38 Å (of which 1 Se is now 3.30 Å away), and lies 0.6 Å off the site.", "The remaining notes are on the crystal's structure and ground state.", "Learned potentials relaxed some other structures of this formula and put them higher, and DFT didn't calculate them, so one may still be lower."]}, "run_times": {"this_property": ["Our DFT code, r²SCAN single point, 2 runs (8 atoms): 6 s (48 k-points) and 14 s (160 k-points) on 4 vCPUs (Intel Xeon 6975P-C).", "Our DFT code, r²SCAN single point with band energies, 5 runs (8 atoms): from 6 s (48 k-points, bands at 6 k-points) to 34 s (48 k-points, bands at 47 k-points) on 4 vCPUs, summing to 68 s.", "Our DFT code, HSE06 single point with band energies (8 atoms, 64 k-points, bands at 1 k-point): 53 s on 16 vCPUs (AMD EPYC).", "Our DFT code, r²SCAN DFPT Γ-point phonons, permittivity and Born charges with their ground state (8 atoms, 90 k-points, further k-points of its own for the field's response): 52 s on 16 vCPUs (AMD EPYC).", "pydefect, finite-size charge corrections, 20 runs: 2 to 5 s each on 4 vCPUs, summing to 50 s.", "Its runs, timed or not, include those on the perfect crystal, and any on an element, but not those behind its hull of competing phases."]}}